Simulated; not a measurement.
{"formula": "Ba2Pd6Bi", "space_group": "C2/m", "property": "relaxed structure and formation energy", "method": {"name": "r²SCAN", "program": "our DFT code", "known_error": "On alloys and other crystals with few anions or none in our tests, it missed measured formation enthalpies by 0.05 eV per atom and volumes by 1.5% on average. Its competing phases and elements may have used any of our builds. Put on one zero, their energies agreed within 0.13 meV per atom in nine of ten, but about one magnetic run in fifty ended in another state."}, "notes": ["A learned potential took the relaxation's first steps, and DFT finished it. No distortion of lower symmetry was looked for, except any that an order of spins or orbitals brings, so the crystal may be unstable against one.", "The values with spin–orbit coupling rest on a further run, with no atom moved. All the others leave it out. In our tests on six compounds, our DFT code and VASP differed by 0.01 eV per atom on average in the coupling's effect on the formation energy.", "The hull is built from a list of measured and predicted phases of these elements, in the same method. Most of those were relaxed by a learned potential and then loosely by DFT, which in a few left the potential's cell as it was.", "In our tests the cohesive energies of 22 transition metals missed by 0.4 eV per atom on average, and a compound carries its elements' errors in proportion.", "Without spin–orbit coupling, which lowers free atoms of Tl, Pb, Bi and Po, the cohesive energy is too high.", "The states at the Fermi level are averaged over about 0.1 eV.", "A label such as Pd1 counts that element's sites, in the structure's order.", "The formation energy is relative to bcc Ba, fcc Pd (ferromagnetic in r²SCAN, unlike the real metal; the moments lower that metal by about 10 meV per Pd atom) and rhombohedral Bi.", "Our list of phases has no other structure of this formula, so none was compared."], "structure": {"cell": {"a": 10.656, "b": 6.009, "c": 6.418, "beta": 105.27}, "sites": [["Ba", "4i", 0.3687, 0, 0.1911], ["Pd", "4i", 0.1183, 0, 0.6591], ["Pd", "8j", 0.1506, 0.2675, 0.3197], ["Bi", "2a", 0, 0, 0]], "relaxed_in": "r²SCAN", "before_relaxation": {"source": "a calculated one from the Alexandria database", "space_group": "C2/m", "cell": {"a": 10.709, "b": 6.087, "c": 6.496, "beta": 105.21}, "sites": [["Ba", "4i", 0.3666, 0, 0.1853], ["Pd", "4i", 0.1183, 0, 0.6621], ["Pd", "8j", 0.1484, 0.2673, 0.3223], ["Bi", "2a", 0, 0, 0]]}}, "values": {"formation_energy_eV_per_atom": -0.484, "energy_above_hull_meV_per_atom": 65, "cohesive_energy_eV_per_atom": 3.92, "band_gap_eV": 0.0, "states_at_fermi_level_per_eV_per_atom": 0.59, "unenhanced_sommerfeld_coefficient_mJ_per_K2_per_mol_of_atoms": 1.38, "density_g_per_cm3": 9.4, "volume_Å3_per_atom": 22.02, "magnetic_order": "none", "formation_energy_with_spin_orbit_eV_per_atom": -0.47, "band_gap_with_spin_orbit_eV": 0.0, "states_at_fermi_level_with_spin_orbit_per_eV_per_atom": 0.53, "dimensions_of_bonding": 3, "is_polar": false, "nearest_neighbours_Å": {"Pd–Pd": 2.7, "Pd–Bi": 2.76, "Ba–Pd": 3.11}, "neighbours": {"Ba": "11 Pd at 3.11 to 3.74 Å and 2 Bi at 3.66 Å [1 more Bi at 3.79 Å]", "Pd1": "7 Pd (5 at 2.80 and 2 at 3.32 Å), 1 Bi at 2.80 Å and 3 Ba (2 at 3.15 and 1 at 3.74 Å)", "Pd2": "6 Pd (4 at 2.70 to 2.80 and 2 at 3.22 to 3.32 Å), 1 Bi at 2.76 Å and 4 Ba at 3.11 to 3.52 Å", "Bi": "6 Pd (4 at 2.76 and 2 at 2.80 Å) and 4 Ba at 3.66 Å [2 more Ba at 3.79 Å]"}, "lowest_mixture_of_other_formulas": [{"formula": "BaPd3Bi", "space_group": "I4_1md", "share_of_atoms": 0.556, "formation_energy_eV_per_atom": -0.578, "structure_is_by_analogy": true}, {"formula": "BaPd3", "space_group": "R-3m", "share_of_atoms": 0.444, "formation_energy_eV_per_atom": -0.511, "structure_is_from": "OQMD"}], "energy_above_that_mixture_meV_per_atom": 65}, "notes_on_the_results": {"notes": ["No lower state came from starting with parallel spins."]}, "run_times": {"relaxation_and_ground_state": ["The learned potential PET-MAD, first guess at the structure, which DFT may not use (9 atoms): 11 s on 4 vCPUs (AMD EPYC).", "Our DFT code, r²SCAN single point, 2 runs (9 atoms): 15 s (180 k-points, light settings) and 18 s (48 k-points, spin-polarised) on 4 vCPUs (Intel Xeon).", "Our DFT code, r²SCAN single point, 3 runs (9 atoms): from 8 s (180 k-points, spin-polarised, light settings) to 10 s (448 k-points) on 16 vCPUs, summing to 26 s.", "Our DFT code, r²SCAN relaxation (9 atoms, 180 k-points, 6 steps): 14 s on 16 vCPUs (AMD EPYC).", "Our DFT code, r²SCAN single point with band energies (9 atoms, 245 k-points, bands at 296 k-points): 13 s on 16 vCPUs (AMD EPYC).", "Our DFT code, r²SCAN single point with density of states (9 atoms, 100 k-points, 800-point k-mesh for the density of states): 14 s on 16 vCPUs (AMD EPYC).", "Our DFT code, r²SCAN+SOC single point with density of states (9 atoms, 100 k-points, 800-point k-mesh for the density of states): 43 s on 16 vCPUs (AMD EPYC).", "Together these used 32 vCPU-minutes."]}}